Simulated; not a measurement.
{"material": "amorphous SiO₂/largely crystalline HfO₂ with an oxide layer of 75% Sr and 25% Ca", "family": "dipole layers between amorphous silica and largely crystalline hafnia", "design": {"dopant": "Sr", "codopant": "Ca", "share": 25}, "added_cations_1e14_per_cm2": {"Ca": 1.81, "Sr": 5.44}, "method": "Learned potentials made this structure. NEP89 quenched the two films, and PET-MAD relaxed them, and then, with every mass set to 25 u, melted the middle of the stack at 5000 K, held it at 3200 K for 4.5 ps, cooled it to 1400 K in 9 ps and then to 100 K, and relaxed it. r²SCAN at 500 eV (PAW, Γ point, dipole correction) then relaxed it for up to 12 steps, towards 0.12 eV/Å. Atoms tagged 0 stayed where the potentials put them, and those tagged 2 moved as one body. The undoped stacks' and crystalline oxides' values were calculated beforehand in the DFT code, with the same PAW files. A threshold shift is the vacuum step of a blank, which is the same stack with a layer of HfO₂, less this stack's.", "check_against_measurements": "This method missed its check: for six elements, differences between mean shifts were 0.32 V off, where 0.25 was allowed and predicting no change gives 0.44. That supports a large change's direction, and not its size. The other quantities are unchecked. No measured shift was compared for Ca. Measured with Sr alone, in other stacks: the most negative of five caps of unknown dose (Kirsch et al., Applied Physics Letters, 2008), whose shifts were 0.25 to 0.6 V in size (Sivasubramani et al., VLSI Symposium 2007).", "limits": "There is no silicon channel, gate metal or fixed charge, and the layer was put at the interface by hand. The potentials have no explicit long-range electrostatics. PET-MAD's energies favour large dipoles more than r²SCAN's do, so it probably exaggerates differences between layers. The slab's free faces can set its gap. The melt's height is fixed by an assumed volume for each oxide, which the added thickness mostly repeats.", "note": "This is one small glass. Its step scatters from glass to glass by 0.6 to 1.2 V, depending on the layer, so only the mean of many is a prediction. A state's shares are as the DFT code divides it among the atoms, and another division would give other shares.", "zero_of_the_shifts": "The blank only adds HfO₂ to HfO₂, which should shift nothing, yet its vacuum step lies 0.26 ± 0.05 V from that of the stack with no layer, for an unknown cause. So the zero of these shifts is unsure by about that much, and those from the blank were mostly more negative than the measured ones.", "threshold_shift_of_all_cells_V": {"mean": -1.085, "standard_error": 0.088, "cells": 127, "mean_from_the_stack_with_no_layer": -0.816}, "r2SCAN": {"vacuum_step_hafnia_less_silica_eV": -1.132, "slab_gap_eV": 4.427, "highest_filled_state_shares": {"O": 0.95, "Si": 0.01, "Hf": 0.01, "Sr": 0.02, "Ca": 0.02}, "lowest_empty_state_shares": {"O": 0.4, "Si": 0.0, "Hf": 0.6, "Sr": 0.0, "Ca": 0.0}, "threshold_shift_V": -0.387, "largest_force_left_eV_per_angstrom": 0.076, "dopants": {"Ca": {"effective_coordination_number": 5.45, "oxygen_bond_angstrom": 2.438, "share_of_its_oxygens_on_Si": 0.5, "share_of_its_oxygens_on_Hf": 0.5}, "Sr": {"effective_coordination_number": 5.75, "oxygen_bond_angstrom": 2.54, "share_of_its_oxygens_on_Si": 0.7, "share_of_its_oxygens_on_Hf": 0.48}}, "Si_O_Si_bridges": 39, "oxygens_on_one_Si": 18, "O_O_bonds": 0}, "structure_from_the_learned_potentials": {"cell_angstrom": [10.5, 10.5, 29.0], "elements": "O Si O Si O O O Si O O Si Si O O Si Si O Si O Si O O O O O O Si O O Si Si O Si O O O O O O O O O Si O Si Si Si Si O O O O O O O O Si Si O O O O Si Si O O Si O O O O Si O O Hf O Hf O O O O O O O Hf Hf O Hf O O O O O O O O O O O Hf O Hf O O O Hf Hf O Hf O Hf O O O O Hf O O O O O Hf Hf Hf O Hf O Hf O O O O O Hf Hf O Hf Hf Hf O Hf O Hf O Sr Sr Sr Ca Sr O O O O O O O Sr Ca O Sr", "tags": "1001101011100111000101100011100111001000000110010111100010001011001111101211211111111112221221112222222121112221222121212221111122212112222111221111111111111111", "positions_angstrom": [[4.058, 6.189, 15.36], [8.084, 5.656, 6.627], [2.458, 1.23, 7.823], [0.799, 2.24, 14.549], [4.073, 5.965, 9.916], [4.621, 7.228, 5.532], [2.245, 3.846, 9.826], [8.967, 0.831, 7.211], [8.835, 5.424, 18.913], [6.024, 8.189, 10.479], [2.713, 5.227, 10.584], [7.81, 8.662, 6.828], [7.625, 8.585, 8.462], [8.238, 6.788, 10.487], [0.192, 10.188, 16.227], [7.589, 8.176, 9.994], [8.011, 5.58, 8.255], [2.859, 3.557, 5.794], [8.404, 7.239, 6.3], [5.739, 0.382, 16.243], [5.014, 1.647, 7.27], [4.717, 9.536, 16.352], [4.838, 3.78, 14.509], [6.356, 9.006, 6.196], [0.539, 3.223, 7.992], [4.599, 8.04, 7.995], [6.566, 1.56, 11.304], [9.415, 4.5, 10.559], [5.4, 1.558, 17.284], [5.016, 5.669, 5.946], [3.93, 6.607, 8.422], [8.268, 9.415, 10.682], [1.233, 7.361, 9.259], [1.587, 9.257, 16.295], [9.648, 1.973, 6.263], [4.716, 5.544, 7.524], [1.404, 1.437, 9.812], [10.43, 6.488, 8.979], [6.643, 5.344, 5.862], [5.637, 10.237, 8.785], [2.336, 6.854, 8.179], [2.965, 3.714, 7.405], [6.07, 1.26, 8.417], [6.296, 6.062, 14.036], [5.16, 9.588, 10.228], [10.417, 3.417, 6.473], [4.815, 8.59, 6.466], [8.928, 10.364, 11.79], [9.85, 0.458, 8.506], [10.441, 0.048, 11.152], [8.728, 9.804, 13.233], [3.077, 4.994, 12.109], [1.757, 6.617, 10.644], [3.967, 4.629, 5.199], [7.546, 1.38, 7.77], [0.984, 8.976, 9.071], [6.0, 2.618, 14.165], [3.644, 0.997, 6.681], [3.87, 9.921, 6.251], [9.304, 4.615, 6.242], [5.75, 0.141, 11.405], [1.226, 3.705, 5.49], [9.088, 5.7, 9.546], [5.399, 5.267, 15.116], [8.76, 9.914, 6.424], [3.258, 1.998, 5.434], [0.519, 0.064, 9.569], [8.168, 1.356, 11.528], [6.144, 2.118, 9.822], [5.922, 4.804, 16.596], [0.289, 0.175, 17.777], [2.073, 2.758, 8.358], [3.096, 2.819, 18.116], [3.226, 9.148, 21.979], [3.056, 1.446, 19.686], [8.565, 7.943, 20.024], [1.473, 8.034, 22.265], [10.142, 2.759, 18.075], [10.362, 7.885, 18.104], [4.938, 2.277, 20.049], [0.436, 5.283, 16.806], [1.474, 5.352, 19.255], [7.182, 10.204, 16.525], [3.77, 8.733, 13.836], [10.228, 1.424, 19.594], [1.641, 9.215, 18.596], [1.356, 0.132, 19.986], [10.224, 0.121, 23.368], [8.473, 4.218, 23.794], [4.972, 4.218, 23.801], [6.899, 3.24, 18.589], [8.475, 1.412, 23.742], [1.476, 9.472, 23.791], [4.813, 7.729, 20.089], [3.159, 7.68, 17.935], [9.492, 9.075, 16.132], [10.223, 9.148, 21.978], [8.472, 9.47, 23.793], [4.973, 6.661, 23.744], [3.225, 5.368, 23.37], [10.221, 1.371, 21.783], [3.226, 0.117, 23.37], [1.47, 6.662, 23.736], [8.608, 0.262, 19.202], [1.47, 1.414, 23.74], [10.176, 6.534, 19.632], [5.073, 3.509, 17.973], [9.002, 6.427, 15.089], [6.724, 0.119, 23.37], [3.226, 3.898, 21.979], [8.472, 2.783, 22.268], [6.713, 7.768, 17.859], [6.72, 3.899, 21.98], [3.225, 1.371, 21.788], [4.974, 9.469, 23.797], [3.209, 8.066, 15.524], [6.718, 6.622, 21.788], [5.553, 1.106, 14.727], [6.721, 9.15, 21.978], [1.438, 2.665, 20.087], [10.223, 6.62, 21.783], [8.472, 8.034, 22.267], [6.722, 5.367, 23.372], [0.019, 7.068, 16.075], [4.574, 5.111, 19.132], [8.215, 9.059, 18.245], [1.58, 7.042, 14.874], [1.265, 3.756, 17.825], [1.476, 4.22, 23.793], [3.225, 6.622, 21.786], [4.977, 1.412, 23.746], [8.57, 2.488, 20.283], [8.475, 6.659, 23.737], [3.178, 6.421, 19.652], [5.028, 8.821, 18.405], [10.225, 3.896, 21.978], [4.974, 8.031, 22.269], [1.475, 2.782, 22.266], [10.224, 5.368, 23.367], [0.125, 0.839, 15.123], [6.914, 1.503, 19.645], [6.307, 10.076, 19.166], [4.973, 2.781, 22.27], [6.722, 1.373, 21.786], [3.491, 0.323, 12.707], [2.294, 4.713, 14.303], [8.469, 4.838, 13.185], [6.781, 6.072, 19.555], [8.458, 4.128, 16.819], [7.389, 3.187, 14.658], [1.906, 1.928, 13.408], [5.939, 2.463, 12.506], [10.337, 3.32, 13.765], [3.703, 9.278, 10.733], [3.46, 10.208, 18.721], [1.472, 2.976, 15.863], [4.45, 7.112, 12.192], [0.405, 2.791, 11.338], [1.564, 7.85, 20.133], [7.559, 8.45, 14.731]]}, "structure_after_r2SCAN": {"cell_angstrom": [10.5, 10.5, 29.0], "elements": "O Si O Si O O O Si O O Si Si O O Si Si O Si O Si O O O O O O Si O O Si Si O Si O O O O O O O O O Si O Si Si Si Si O O O O O O O O Si Si O O O O Si Si O O Si O O O O Si O O Hf O Hf O O O O O O O Hf Hf O Hf O O O O O O O O O O O Hf O Hf O O O Hf Hf O Hf O Hf O O O O Hf O O O O O Hf Hf Hf O Hf O Hf O O O O O Hf Hf O Hf Hf Hf O Hf O Hf O Sr Sr Sr Ca Sr O O O O O O O Sr Ca O Sr", "tags": "1001101011100111000101100011100111001000000110010111100010001011001111101211211111111112221221112222222121112221222121212221111122212112222111221111111111111111", "positions_angstrom": [[3.874, 6.652, 14.927], [8.084, 5.656, 6.627], [2.458, 1.23, 7.823], [0.578, 2.555, 14.354], [4.067, 5.956, 9.905], [4.621, 7.228, 5.532], [2.255, 3.819, 9.801], [8.967, 0.831, 7.211], [8.864, 5.944, 18.378], [5.973, 8.253, 10.52], [2.715, 5.206, 10.561], [7.81, 8.662, 6.828], [7.625, 8.585, 8.462], [8.235, 6.868, 10.48], [-0.085, 10.53, 15.936], [7.527, 8.238, 10.001], [8.011, 5.58, 8.255], [2.859, 3.557, 5.794], [8.404, 7.239, 6.3], [5.714, 0.884, 15.94], [5.014, 1.647, 7.27], [4.761, 9.997, 16.002], [4.705, 4.164, 14.254], [6.356, 9.006, 6.196], [0.539, 3.223, 7.992], [4.599, 8.04, 7.995], [6.501, 1.686, 11.248], [9.342, 4.556, 10.528], [5.338, 2.071, 16.959], [5.016, 5.669, 5.946], [3.93, 6.607, 8.422], [8.144, 9.545, 10.614], [1.233, 7.366, 9.251], [1.479, 9.935, 15.989], [9.648, 1.973, 6.263], [4.716, 5.544, 7.524], [1.422, 1.386, 9.865], [10.43, 6.488, 8.979], [6.643, 5.344, 5.862], [5.637, 10.237, 8.785], [2.336, 6.854, 8.179], [2.965, 3.714, 7.405], [6.07, 1.26, 8.417], [6.112, 6.45, 13.655], [5.132, 9.659, 10.231], [10.417, 3.417, 6.473], [4.815, 8.59, 6.466], [8.838, 10.42, 11.758], [9.85, 0.458, 8.506], [10.364, 0.032, 11.131], [8.634, 9.817, 13.172], [3.027, 4.996, 12.087], [1.764, 6.627, 10.634], [3.967, 4.629, 5.199], [7.546, 1.38, 7.77], [0.984, 8.976, 9.071], [5.878, 3.033, 13.885], [3.644, 0.997, 6.681], [3.87, 9.921, 6.251], [9.304, 4.615, 6.242], [5.636, 0.288, 11.377], [1.226, 3.705, 5.49], [9.062, 5.761, 9.525], [5.215, 5.693, 14.756], [8.76, 9.914, 6.424], [3.258, 1.998, 5.434], [0.498, 0.047, 9.579], [8.096, 1.429, 11.522], [6.125, 2.192, 9.744], [5.787, 5.371, 16.243], [-0.27, 0.314, 17.555], [2.073, 2.758, 8.358], [3.059, 3.313, 17.743], [3.182, 9.678, 21.58], [3.012, 1.939, 19.288], [8.589, 8.439, 19.576], [1.429, 8.564, 21.865], [10.092, 3.096, 17.658], [10.641, 8.143, 17.662], [4.874, 2.821, 19.678], [0.533, 5.591, 16.324], [1.453, 5.823, 18.884], [7.211, 10.821, 16.252], [3.588, 9.203, 13.569], [10.108, 1.885, 19.247], [1.56, 9.678, 18.205], [1.291, 0.672, 19.503], [10.18, 0.651, 22.968], [8.429, 4.749, 23.394], [4.928, 4.748, 23.401], [6.834, 3.803, 18.199], [8.431, 1.943, 23.343], [1.432, 10.003, 23.392], [4.771, 8.239, 19.708], [3.125, 8.18, 17.528], [9.347, 9.3, 15.808], [10.179, 9.678, 21.578], [8.428, 10.0, 23.394], [4.929, 7.191, 23.344], [3.181, 5.898, 22.97], [10.177, 1.901, 21.383], [3.182, 0.648, 22.97], [1.426, 7.192, 23.337], [8.451, 0.738, 19.232], [1.426, 1.944, 23.34], [10.168, 7.007, 19.234], [5.008, 4.039, 17.598], [8.777, 6.633, 14.888], [6.68, 0.649, 22.97], [3.182, 4.429, 21.579], [8.428, 3.313, 21.868], [6.685, 8.333, 17.464], [6.676, 4.43, 21.58], [3.181, 1.902, 21.388], [4.93, 9.999, 23.397], [3.007, 8.557, 15.233], [6.674, 7.152, 21.388], [5.49, 1.53, 14.434], [6.677, 9.68, 21.578], [1.366, 3.165, 19.68], [10.179, 7.151, 21.384], [8.428, 8.564, 21.868], [6.678, 5.898, 22.972], [-0.171, 7.368, 15.758], [4.537, 5.633, 18.775], [8.103, 9.745, 17.943], [1.367, 7.594, 14.558], [1.206, 4.15, 17.526], [1.432, 4.75, 23.394], [3.181, 7.152, 21.386], [4.933, 1.942, 23.346], [8.516, 3.093, 19.873], [8.431, 7.19, 23.338], [3.136, 6.92, 19.273], [4.964, 9.323, 18.03], [10.181, 4.427, 21.579], [4.93, 8.562, 21.869], [1.431, 3.313, 21.866], [10.18, 5.898, 22.967], [-0.293, 1.298, 14.994], [6.832, 2.074, 19.288], [6.226, 10.636, 18.737], [4.929, 3.311, 21.87], [6.678, 1.904, 21.386], [3.113, 0.629, 12.227], [1.97, 5.13, 14.171], [8.328, 5.234, 12.867], [6.793, 6.597, 19.101], [8.411, 4.472, 16.385], [7.262, 3.628, 14.352], [1.462, 2.022, 13.112], [5.871, 2.791, 12.245], [10.208, 3.753, 13.64], [3.634, 9.348, 10.581], [3.402, 10.693, 18.347], [1.449, 3.201, 15.582], [4.172, 7.335, 12.125], [0.211, 2.837, 11.277], [1.541, 8.369, 19.764], [7.241, 8.66, 14.668]]}, "run_times": ["melt and quench of 2 cells with the learned potential PET-MAD, 64 runs (160 atoms): 2,532 to 5,174 s each on 4 vCPUs (AMD EPYC, Intel Xeon).", "r²SCAN relaxation, 127 runs (160 atoms): 103 to 1,049 s each on 16 vCPUs (AMD EPYC, Intel Xeon).", "HSE06 single point, 4 runs (160 atoms): 415 to 643 s each on 16 vCPUs (AMD EPYC)."]}